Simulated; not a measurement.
{"formula": "SrCaZnAs2", "space_group": "Cmc2_1", "property": "piezoelectric response", "method": {"name": "r²SCAN+rVV10, from the Berry phases and stresses of strained cells, the Born charges and the vibrations at Γ, at 0 K, with the response to a field in r²SCAN", "program": "dft", "known_error": "In our tests of r²SCAN on three crystals like wurtzite, d₃₃ was 2 to 20% from the measured one, and a soft crystal's coefficients, or those whose electrons' and atoms' parts largely cancel, can be much further off."}, "notes": ["The coefficients are the independent ones of one domain, in Voigt's notation, with x along a and y in the plane of a and b. e is for a held strain, and d for a free crystal. Both change sign in the inverted crystal."], "caution": "The crystal's structure or ground state is in some doubt; see the notes after the results.", "values": {"largest_longitudinal_e_C_per_m2": 1.1, "largest_longitudinal_d_pC_per_N": 30.0, "largest_shear_d_pC_per_N": 39.2, "size_of_hydrostatic_d_pC_per_N": 9.6, "largest_longitudinal_g_mV_m_per_N": 152, "largest_thickness_coupling_k2_percent": 11.8, "largest_shear_thickness_coupling_k2_percent": 18.2, "largest_clamped_film_e31f_C_per_m2": 1.37, "largest_harvesting_figure_GPa": 11.0, "e_C_per_m2": {"e15": 0.13, "e24": 0.34, "e31": 0.15, "e32": 0.73, "e33": -1.1}, "d_pC_per_N": {"d15": 3.3, "d24": 11.9, "d31": 2.7, "d32": 17.7, "d33": -30.0}, "elastic_constants_GPa": {"C11": 123, "C12": 39.2, "C13": 29.1, "C22": 94.1, "C23": 34.6, "C33": 59.7, "C44": 28.7, "C55": 41.2, "C66": 49.1}}, "structure": {"cell": {"a": 4.261, "b": 16.57, "c": 6.993}, "sites": [["Sr", "4a", 0, 0.2024, 0], ["Ca", "4a", 0, 0.025, 0.3083], ["Zn", "4a", 0, 0.408, 0.1511], ["As", "4a", 0, 0.1641, 0.5573], ["As", "4a", 0, 0.44, 0.5195]], "relaxed_in": "r²SCAN+rVV10", "starting_structure": "a guess, made by putting other elements into another crystal's structure, and relaxing or resizing it with learned potentials"}, "ground_state": {"method": "r²SCAN+rVV10", "program": "dft", "energy_above_hull_meV_per_atom": 0, "magnetic_order": "none"}, "notes_on_the_results": {"notes": ["The longitudinal e is largest in size along c, at −1.10 C/m². Of that, −0.25 comes from the electrons with the atoms held, and −0.85 from the atoms' shifts, to which the vibration at 79 cm⁻¹ (67% Sr, 17% Zn and 14% As, by kinetic energy) gives −0.47.", "A plate's most nearly longitudinal thickness vibration has a coupling k² of up to 11.8%, with the plate's normal along c. Along it, the static permittivity with the cell held is 17.0, and the stiffness against stretching is 60 GPa. A shear thickness vibration's k² is up to 18.2%, with the normal along (x, y, z) = (0.00, 0.52, 0.85). Its motion is along (x, y, z) = (0.00, 0.75, −0.66), with an e of 0.83 C/m² in size and a stiffness at zero field of 20.6 GPa. The static permittivity along that normal is 16.8.", "In a film that its substrate holds in the plane, the transverse coefficient e₃₁,f, which is the charge on its faces for a stretch in the plane, is up to 1.37 C/m² in size, with the film's normal along c. With that normal, e₃₁,f is +1.37 C/m² for a stretch along (x, y, z) = (0.00, 1.00, 0.00), against +0.69 for one across that. Of the +1.37, +0.21 comes from the electrons with the atoms held, and +1.16 from the atoms' shifts. The harvesting figure e₃₁,f²/ε is up to 11.0 GPa, with the normal along c, where the film's relative permittivity is 19.3.", "In size, the largest longitudinal d is 30.0 pC/N, along c. The largest voltage coefficient g of a plate with electrodes on its faces, which is d over the free crystal's permittivity, both along its normal, is 152 mV m/N, along c. The largest shear coefficient of any cut is 39.2 pC/N in size, with the field along (x, y, z) = (0.00, 0.55, 0.84), and the shear in a plane that contains the field. The hydrostatic coefficient, which is the polarisation that an equal pressure on all sides gives, is 9.6 pC/N in size. For a field along the polar axis, in whichever sense gives the larger result, the least of the three principal strain coefficients is −17.7 pC/N.", "The remaining notes are on the crystal's structure and ground state.", "At its size, the gap in r²SCAN+rVV10 is typically 20 to 40% too narrow, by our tests, and can be under half the real one."]}, "run_times": {"this_property": ["r²SCAN+rVV10 finite-difference Γ-point phonons with their ground state (10 atoms, 135 k-points): 1.7 min on 16 vCPUs (AMD EPYC).", "r²SCAN DFPT permittivity and Born charges with their ground state (10 atoms, 135 k-points, 288-point k-mesh for the density and further k-points of its own for the field's response): 99 s on 16 vCPUs (AMD EPYC).", "r²SCAN+rVV10 single point with Berry-phase polarisation, 7 runs (10 atoms, 320 k-points): 12 to 24 s each on 16 vCPUs (AMD EPYC), summing to 2.4 min.", "Together these used 92 vCPU-minutes."]}}